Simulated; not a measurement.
{"formula": "BaSnS3", "space_group": "Pnma", "property": "point defect", "of": {"defect": "N on S's site", "site": ["S", "4c", 0.4719, 0.25, 0.1011]}, "method": {"name": "HSE06 supercell at one k-point, with the atoms held where r²SCAN+rVV10 left them after a search in PBEsol, and corrected for its size", "program": "VASP 6.6.1, with our DFT code for the band gap and the permittivities, and pydefect 0.10.1 for the correction"}, "notes": ["VASP then ran HSE06 on four of the defect's structures and on the perfect cell, with the atoms held. Those are the states that were stable in r²SCAN or might become so, and the hybrid hasn't tested any other charge. The valence-band top is the perfect cell's highest level, moved by r²SCAN's step from its k-point to the true top, and the gap of 1.7 eV is HSE06's by our DFT code. These values leave out spin–orbit coupling, which hardly changes the ground state's gap.", "Only the nearest neighbours are listed, so longer bonds may be left out.", "The remaining notes are on the crystal's structure and ground state.", "The gap in r²SCAN+rVV10 is typically 20 to 30% too narrow, by our tests."], "values": {"host_band_gap_eV": 1.69, "stable_charges": [1, -1], "transition_levels": [{"charges": "+1/-1", "above_valence_band_eV": 0.9, "below_conduction_band_eV": 0.78}]}, "structure": {"cell": {"a": 8.533, "b": 3.933, "c": 14.56}, "sites": [["Ba", "4c", 0.0775, 0.25, 0.174], ["Sn", "4c", 0.3322, 0.25, 0.9427], ["S", "4c", 0.21, 0.25, 0.7903], ["S", "4c", 0.3387, 0.25, 0.5025], ["S", "4c", 0.4719, 0.25, 0.1011]], "relaxed_in": "r²SCAN+rVV10", "starting_structure": "a calculated one from the Materials Project"}, "ground_state": {"method": "r²SCAN+rVV10", "program": "our DFT code", "energy_above_hull_meV_per_atom": 0, "magnetic_order": "none"}, "notes_on_the_results": {"notes": ["Charges from +1 to −1 were calculated, in a supercell of 80 atoms whose images lie 11.6 Å apart. There, at one mean-value k-point, away from Γ, VASP relaxed twelve defect structures with PBEsol, and then, with r²SCAN+rVV10, the best at each charge that the defect held. A relaxation stops, often at its first step in the second functional, once it is predicted to gain under 4 meV more in the first or 8 meV in the second, and that gain is counted. One that runs out of steps may have up to 50 meV left. The size correction (after Kumagai and Oba) uses a static permittivity of 12 to 20 by axis. Of three sites it is on the one that is lowest at a charge of −1, by 0.66 and 1.07 eV in PBEsol. Its other charges were started only there, and on another site its levels may differ.", "As the Fermi level rises through the gap, the defect's charge goes from +1 to −1. (+1/−1) lies 0.90 eV above the valence-band top and 0.78 eV below the conduction-band bottom. It takes more than one electron at once (negative U), and there the charge 0 lies 0.16 eV higher.", "Counting from the valence-band top, the study from r²SCAN+rVV10's energies, in the same gap, has (+1/−1) at 0.79 eV.", "At a charge of −1, it has 3 Sn at 2.13 to 2.19 Å, where S had 3 Sn at 2.60 to 2.66 Å and 2 Ba at 3.40 to 3.53 Å (of which 2 Ba are now 3.71 to 3.90 Å away), and lies 0.5 Å off the site. At a charge of +1, it has 1 S at 1.81 Å and 3 Sn at 2.24 to 2.36 Å, where S had 3 Sn at 2.60 to 2.66 Å and 2 Ba at 3.40 to 3.53 Å (of which 2 Ba are now 4.26 to 4.79 Å away), and lies 1.3 Å off the site."], "on_the_method": {"known_error": "Only two deep acceptors' levels were checked, which were 0.06 and 0.13 eV deeper than measured."}}, "run_times": {"this_property": ["Our DFT code, r²SCAN single point, 2 runs (20 atoms): 16 s (20 k-points) and 21 s (84 k-points) on 4 vCPUs (AMD EPYC).", "Our DFT code, r²SCAN single point with band energies, 2 runs (20 atoms, 20 k-points): 7 s (bands at 25 k-points) and 12 s (bands at 46 k-points) on 16 vCPUs (AMD EPYC).", "Our DFT code, r²SCAN single point with band energies (20 atoms, 20 k-points, bands at 7 k-points): 9 s on 4 vCPUs (AMD EPYC).", "Our DFT code, HSE06 single point with band energies (20 atoms, 32 k-points, bands at 4 k-points): 2.7 min on 32 vCPUs (AMD EPYC).", "Our DFT code, r²SCAN single point with band energies (20 atoms, 42 k-points, bands at 4 k-points): 19 s on 4 vCPUs (AMD EPYC).", "Our DFT code, r²SCAN DFPT Γ-point phonons, permittivity and Born charges with their ground state (20 atoms, 48 k-points, further k-points of its own for the field's response): 87 s on 16 vCPUs (AMD EPYC).", "pydefect, finite-size charge corrections, 20 runs: 2 to 6 s each on 4 vCPUs, summing to 60 s.", "Its runs, timed or not, include those on the perfect crystal, and the semilocal search for the defect's structures."]}}